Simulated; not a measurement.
{"formula": "BaPd2Sb2", "space_group": "P4/nmm", "property": "phonon-limited electrical resistivity", "method": {"name": "An attempt at harmonic phonons and their coupling to the electrons by linear response in r²SCAN, without spin–orbit coupling", "program": "dft", "known_error": "In our tests, several metals that have been made had an imaginary phonon in PBEsol, and of the 48 that didn't, three had one in r²SCAN."}, "structure": {"origin_choice": 2, "cell": {"a": 4.771, "c": 10.791}, "sites": [["Ba", "2c", 0.25, 0.25, 0.2442], ["Pd", "2a", 0.75, 0.25, 0], ["Pd", "2c", 0.25, 0.25, 0.6231], ["Sb", "2b", 0.75, 0.25, 0.5], ["Sb", "2c", 0.25, 0.25, 0.8773]], "relaxed_in": "r²SCAN", "starting_structure": "a calculated one from the Materials Project"}, "values": {"resistivity_300K_microohm_cm": null}, "ground_state": {"method": "r²SCAN", "program": "dft", "energy_above_hull_meV_per_atom": 0, "magnetic_order": "none"}, "notes_on_the_results": {"notes": ["No value is given. In r²SCAN it has an imaginary harmonic phonon, of 2.0i meV at Γ. The crystal may distort, or be held by its atoms' own motion, or the functional may be wrong. A mode this small can also come from too few k-points. Over the two modes of that frequency, Pd has 73% of the atoms' mean square displacement and Sb 26%. That displacement is 100% in the plane of a and b. Of the mean square motion between Pd and its nearest neighbours (Sb), 4% is along the bonds and the rest across them. The interpolated phonons have a larger imaginary one, of 2.8i meV, which may be a real instability or the interpolation's fault."]}, "run_times": {"this_property": ["r²SCAN single point, 2 runs (10 atoms): 12 s (75 k-points) and 19 s (384 k-points) on 4 vCPUs (AMD EPYC).", "r²SCAN relaxation (10 atoms, 192 k-points, 2 steps): 8 s on 16 vCPUs (AMD EPYC).", "r²SCAN DFPT electron–phonon coupling with its ground state, Boltzmann resistivity and Eliashberg equations, completed despite an imaginary phonon (10 atoms, 64 k-points, 8-point q-mesh, 1,728-point fine k- and q-mesh): 46 min on 60 vCPUs (Intel Xeon).", "Together these used 46 vCPU-hours."]}}